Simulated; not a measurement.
{"formula": "Ac2NiOsO8", "space_group": "P-1", "property": "relaxed structure and formation energy", "method": {"name": "r²SCAN+U (U = 2.4 eV on Ni)", "program": "dft", "known_error": "On oxides and halides with a U in our tests, it missed measured formation enthalpies by 0.03 eV per atom and volumes by 1% on average."}, "notes": ["A learned potential took the relaxation's first steps, and DFT finished it. No distortion of lower symmetry was looked for, except any that an order of spins or orbitals brings, so the crystal may be unstable against one.", "The values with spin–orbit coupling rest on a further run, with no atom moved and the spins started along c. All the others leave it out.", "The hull is built from a list of measured and predicted phases of these elements, in the same method. Most of those were relaxed by a learned potential and then loosely by DFT, which in a few left the potential's cell as it was.", "The energies of the metals with a U, and of O₂, F₂ and Cl₂, each have a shift that is fitted to measured formation enthalpies.", "A label such as O1 counts that element's sites, in the structure's order.", "Our list of phases has no other structure of this formula, so none was compared.", "Actinium has no stable isotope, so this crystal is radioactive.", "Its gap is called direct or indirect in the zone of the magnetic cell, which is twice as large as the crystal's primitive cell and folds its bands.", "In our tests on oxides of divalent Mn or Ni, the gap in r²SCAN with a U was mostly too narrow, by up to 1.8 eV.", "r²SCAN+U can choose the wrong magnetic order, or give one to a crystal that really has none."], "caution": "Some of these results are doubtful; see the notes after them.", "values": {"formation_energy_eV_per_atom": -2.222, "energy_above_hull_meV_per_atom": 77, "band_gap_eV": 0.58, "gap_is_direct": false, "least_direct_gap_eV": 0.63, "density_g_per_cm3": 8.23, "volume_Å3_per_atom": 13.98, "magnetic_order": "antiferromagnetic", "kind_of_order_is_decided_in_this_method": true, "net_moment_μB_per_formula_unit": 0.0, "formation_energy_with_spin_orbit_eV_per_atom": -2.219, "band_gap_with_spin_orbit_eV": 0.53, "dimensions_of_bonding": 3, "is_polar": false, "nearest_neighbours_Å": {"Os–O": 1.82, "Ni–O": 1.86, "Ac–O": 2.49}, "neighbours": {"Ni": "4 O (2 at 1.86 and 2 at 2.07 Å) and 2 Ac at 3.32 Å [NiO₄ square, uneven bonds]", "Ac": "9 O at 2.49 to 2.85 Å and 1 Ni at 3.32 Å [1 more O at 3.22 Å]", "Os": "6 O (2 at 1.82, 2 at 1.83 and 2 at 1.91 Å) [OsO₆ octahedron]", "O1": "1 Os at 1.91 Å, 1 Ni at 2.07 Å (Os–O–Ni 130°) and 2 Ac at 2.65 and 2.85 Å", "O2": "1 Ni at 1.86 Å and 3 Ac (1 at 2.49, 1 at 2.59 and 1 at 2.71 Å)", "O3 and O4": "1 Os at 1.82 to 1.83 Å and 2 Ac at 2.53 to 2.79 Å"}, "shortest_distances_of_other_pairs_Å": {"Ac–Os": 3.37, "Ni–Os": 3.6, "Ac–Ac": 3.95}, "lowest_mixture_of_other_formulas": [{"formula": "AcNiO3", "space_group": "Pm-3m", "share_of_atoms": 0.417, "formation_energy_eV_per_atom": -2.481, "structure_is_from": "the Materials Project"}, {"formula": "Ac3Os2O10", "space_group": "C2/m", "share_of_atoms": 0.312, "formation_energy_eV_per_atom": -2.651, "structure_is_by_analogy": true}, {"formula": "OsO4", "space_group": "C2/c", "share_of_atoms": 0.208, "formation_energy_eV_per_atom": -1.141, "structure_is_from": "the Materials Project"}, {"formula": "Ac2O2(O2)", "space_group": "C2/m", "share_of_atoms": 0.062, "formation_energy_eV_per_atom": -3.186, "structure_is_by_analogy": true}], "energy_above_that_mixture_meV_per_atom": 77}, "structure": {"cell": {"a": 4.38, "b": 5.393, "c": 7.198, "alpha": 83.55, "beta": 87.02, "gamma": 83.4}, "sites": [["Ni", "1a", 0, 0, 0], ["Ac", "2i", 0.3045, 0.4809, 0.7612], ["Os", "1b", 0, 0, 0.5], ["O", "2i", 0.1896, 0.0156, 0.7302], ["O", "2i", 0.2043, 0.6808, 0.0566], ["O", "2i", 0.2125, 0.2476, 0.3773], ["O", "2i", 0.2962, 0.7514, 0.4413]], "relaxed_in": "r²SCAN+U (U = 2.4 eV on Ni)", "before_relaxation": {"source": "a calculated one from the Alexandria database", "space_group": "P-1", "cell": {"a": 4.403, "b": 5.454, "c": 7.28, "alpha": 83.06, "beta": 86.52, "gamma": 82.87}, "sites": [["Ni", "1a", 0, 0, 0], ["Ac", "2i", 0.3091, 0.4823, 0.7639], ["Os", "1b", 0, 0, 0.5], ["O", "2i", 0.1922, 0.024, 0.7274], ["O", "2i", 0.2067, 0.6775, 0.0563], ["O", "2i", 0.2158, 0.2401, 0.368], ["O", "2i", 0.2987, 0.7429, 0.4463]]}}, "notes_on_the_results": {"notes": ["Through its 4 O, Ni shares edges with 4 Ac, and corners with 2 Ac and 2 Os. Through its 9 O, Ac shares a face with 1 Os, edges with 2 Ni and 5 Ac, and corners with 1 Ni, 2 Ac and 3 Os. Through its 6 O, Os shares faces with 2 Ac, and corners with 2 Ni and 6 Ac.", "The formation energy is relative to Ni's fitted energy, fcc Ac, hcp Os and O₂'s fitted energy.", "Occupations of the d shells' natural orbitals, out of 1 for each spin, with U = 2.4 eV on Ni: Ni, majority 1.00 × 2, 0.99, 0.98, 0.93 and minority 1.00, 0.99, 0.95, 0.24, 0.13.", "The electrons with a U may settle in several states, and this is the lowest that a search found in this cell."]}, "run_times": {"relaxation_and_ground_state": ["The learned potential PET-OMat, first guess at the structure, which DFT may not use (12 atoms): 8 s on 4 vCPUs (AMD EPYC).", "r²SCAN+U single point, 7 runs (12 atoms, 72 k-points): from 48 s (light settings) to 13 min (spin-polarised) on 4 vCPUs (Intel Xeon), summing to 22 min.", "r²SCAN+U single point, 15 runs (spin-polarised): from 11 s (24 atoms, 36 k-points, light settings) to 3.6 min (24 atoms, 150 k-points) on 16 vCPUs, summing to 13 min.", "r²SCAN+U search for the lowest filling of the orbitals, 2 runs (spin-polarised, light settings): 68 s (24 atoms, 12 k-points) and 93 s (12 atoms, 18 k-points) on 4 vCPUs (Intel Xeon).", "r²SCAN+U relaxation, 3 runs: from 2.0 min (12 atoms, 112 k-points, 13 steps) to 7.2 min (24 atoms, 72 k-points, spin-polarised, 10 steps) on 16 vCPUs (Intel Xeon), summing to 15 min.", "r²SCAN+U single point with band energies, 3 runs (24 atoms, spin-polarised): from 46 s (36 k-points, bands at 13 k-points) to 3.3 min (150 k-points, bands at 216 k-points) on 16 vCPUs (Intel Xeon), summing to 6.0 min.", "r²SCAN+U+SOC single point with band energies (24 atoms, 36 k-points, bands at 13 k-points): 10 min on 16 vCPUs (Intel Xeon).", "Together these used 14 vCPU-hours."]}}